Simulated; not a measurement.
{"formula": "Ti4Nb4Mo3", "space_group": "C2/m", "property": "Bader charges", "method": {"name": "r²SCAN, with Bader's analysis of the density", "program": "our DFT code", "known_error": "In our tests on over 100 crystals, our DFT code's and VASP's mean charges of an element differed by 0.01 e in the median, and by about 0.3 e at most, in perchlorates, where our DFT code's match a calculation with all the electrons."}, "notes": ["Sites are numbered by element in the order of the structure's list, and are given only where an element's atoms differ by 0.05 e or more.", "A Bader charge is not an oxidation state: in a salt it's usually smaller, and in an alloy it also counts how the atoms share the space.", "Our own script averages the atoms' charges, and gives any maximum of the density on a bond between two like atoms of a non-metal or metalloid to those atoms.", "Electrons between the atoms, as in an electride, count as an atom's unless the density has a maximum there."], "values": {"mean_charges_e": {"Ti": 0.9, "Nb": -0.17, "Mo": -0.98}, "charges_of_unlike_sites_e": {"Ti1": 1.03, "Ti2": 0.77, "Nb1": -0.45, "Nb2": 0.12, "Mo1": -0.9, "Mo2": -1.02}, "mean_basin_volumes_Å3": {"Ti": 12.1, "Nb": 18.8, "Mo": 20.6}}, "structure": {"cell": {"a": 28.674, "b": 4.542, "c": 2.856, "beta": 92.63}, "sites": [["Ti", "4i", 0.0902, 0, 0.7403], ["Ti", "4i", 0.2761, 0, 0.1924], ["Nb", "4i", 0.18, 0, 0.3881], ["Nb", "4i", 0.454, 0, 0.6738], ["Mo", "2a", 0, 0, 0], ["Mo", "4i", 0.3646, 0, 0.9145]], "relaxed_in": "r²SCAN", "starting_structure": "a calculated one from the Alexandria database"}, "ground_state": {"method": "r²SCAN", "program": "our DFT code", "energy_above_hull_meV_per_atom": 39, "magnetic_order": "none"}, "run_times": {"this_property": ["Our DFT code, r²SCAN single point with Bader charges (11 atoms, 480 k-points): 21 s on 16 vCPUs (AMD EPYC)."]}}